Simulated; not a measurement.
{"formula": "K2GaNpCl6", "space_group": "R3", "property": "refractive index and optical absorption", "method": {"name": "r²SCAN+rVV10 by independent particles, moved to HSE06's gap, without excitons, local fields, phonons or spin–orbit coupling", "program": "dft", "known_error": "We have no test on magnets, and in our tests on 54 other crystals with direct gaps over 1.2 eV, it missed the refractive index measured below the gap by 3% on average."}, "notes": ["In a magnet one shift for all transitions is crude, and those within an ion's own shell, which colour many such crystals, are missing. With Np, spin–orbit coupling could lower the edge by anything from almost nothing to about 1.2 eV, and no value from this spectrum is corrected for that. If p, d or f levels of Np form a band edge, spin–orbit coupling mixes them, which can brighten a weak or forbidden transition, though not one that parity forbids. r²SCAN+rVV10 misplaces the f levels of Np, so the transitions from or to them are unreliable.", "Spin–orbit coupling, which is left out, splits a partly filled f shell, and may change the gap and this spectrum markedly.", "The onsets share the error of HSE06's gap. We have no test on such magnets, and in our tests on four magnetic dioxides of actinides HSE06 missed the measured gap by 0.3 eV on average.", "Coordinates of k are in the reciprocal axes of the conventional cell.", "The remaining notes are on the crystal's structure and ground state.", "A partly filled 5f shell has several states in r²SCAN, and a calculation can end in one that is up to 0.1 eV per atom above the lowest, with another gap and another ranking of the magnetic orders.", "The ground state's moments on neptunium are the spins alone, without the orbital moments that spin–orbit coupling brings. The real moments on neptunium, and their order, may be quite different, or they may vanish.", "r²SCAN puts the filled 5f levels of neptunium too high and the empty ones too low, so the real gap may be much wider than r²SCAN's, as it was by 1.5 to 2 eV in our tests of three dioxides.", "r²SCAN+rVV10 can choose the wrong magnetic order, or give one to a crystal that really has none."], "caution": "The crystal's structure or ground state is in some doubt; see the notes after the results.", "values": {"refractive_index_at_long_wavelengths": 1.7, "electronic_permittivity": 2.87, "refractive_index_at_589_nm": 1.73, "refractive_index_at_589_nm_by_polarisation": {"across c": 1.72, "along c": 1.73}, "birefringence_at_long_wavelengths": 0.003, "birefringence_at_589_nm": 0.006, "abbe_number": 31, "onset_of_direct_absorption_at_1_per_μm_eV": 3.85, "onset_above_band_gap_eV": 0.2, "onset_of_direct_absorption_at_10_per_μm_eV": 4.8, "direct_absorption_at_589_nm_per_μm": 0, "efficiency_of_an_ideal_solar_cell_0.5_μm_thick_by_direct_absorption_percent": 0.2}, "structure": {"cell": {"a": 7.624, "c": 18.953}, "sites": [["K", "3a", 0, 0, 0], ["K", "3a", 0, 0, 0.49], ["Ga", "3a", 0, 0, 0.2156], ["Np", "3a", 0, 0, 0.7078], ["Cl", "9b", 0.001, 0.3943, 0.4491], ["Cl", "9b", 0.0685, 0.6944, 0.2825]], "relaxed_in": "r²SCAN+rVV10", "starting_structure": "a calculated one from the Alexandria database"}, "ground_state": {"method": "r²SCAN+rVV10", "program": "dft", "energy_above_hull_meV_per_atom": 129, "magnetic_order": "ferromagnetic", "kind_of_order_is_decided_in_this_method": false}, "notes_on_the_results": {"notes": ["Every transition is moved up by 1.82 eV, which makes the least direct gap 3.70 eV, as in HSE06. The band gap in HSE06 is 3.65 eV, and without phonons nothing is absorbed between the two.", "The transition across r²SCAN+rVV10's least direct gap, at the zone-boundary point k = (0, 0, 1.5), is forbidden or nearly so: its Kane energy 2|p|²/m is under 0.01 eV. The first transition at that point whose mean Kane energy is 1 eV or more lies 2.81 eV higher.", "The polarisations' onsets lie close together: their spread, from where one reaches 1 per μm to where all do, is 0.01 eV.", "Up to 11 eV, the mean ε₂, smoothed by 0.1 eV, has peaks of 1.4 at 5.0 eV, 2.7 at 6.8 eV and 4.3 at 8.5 eV.", "The remaining notes are on the crystal's structure and ground state.", "The magnetic order is undecided, since the lowest states are too close to rank with confidence. The spins lie 7.6 Å or more apart and hardly couple, so they would be paramagnetic at all but the lowest temperatures."]}, "run_times": {"this_property": ["HSE06 single point with band energies, 2 runs (10 atoms, 3×3×3 k-mesh, bands at 3 k-points, spin-polarised): 3.7 to 12 min each on 16 vCPUs (Intel Xeon).", "PBEsol+U single point, 3 runs (10 atoms, 2×2×2 k-mesh, spin-polarised): 11 to 49 s each on 4 vCPUs (Intel Xeon), summing to 75 s.", "PBEsol+U search for the lowest filling of the orbitals (10 atoms, 2×2×2 k-mesh, spin-polarised, light settings): 67 s on 4 vCPUs (Intel Xeon).", "r²SCAN+rVV10 single point with independent-particle optics, 2 runs (10 atoms, 128 k-points, spin-polarised): 94 s (1 k-point for the optics, 32 empty bands) and 7.1 min (68 empty bands, k·p interpolation between the k-points) on 16 vCPUs (Intel Xeon).", "Together these used 6.5 vCPU-hours."]}}